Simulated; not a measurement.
{"formula": "Ag3GeF7", "space_group": "Cm", "property": "Seebeck coefficient against doping and temperature", "of": {"carriers": "electrons"}, "method": {"name": "Boltzmann equation at a constant relaxation time, on HSE06's bands with spin–orbit coupling, as our own script fitted them to its levels and r²SCAN's", "program": "The DFT code and BoltzTraP2 26.3.1", "known_error": "In our only tests with gaps over 1 eV in r²SCAN, on three oxides and TiCoSb, whose gaps reach 2.2 eV, it fell short of all 14 measured coefficients, typically by a third."}, "notes": ["BoltzTraP2 interpolated the bands from 218 k-points that symmetry leaves distinct, and misses further points near the edges by about 1 meV.", "Each mass is that of one parabolic band with as many electrons and the same conductivity or Seebeck coefficient.", "The values without an axis are for grains of all orientations side by side. In so low a symmetry the axes are the conductivity's principal ones, which are found anew at each doping and temperature.", "While one sign of carrier conducts, the coefficient depends on how the relaxation time changes with energy, and not on its length. The second set of values has scattering in proportion to the density of states, which in doped crystals missed measurements by more, nearly always falling short, and sometimes had the wrong sign.", "The highest power factor is sought among the dopings of 10¹⁷ to 10²¹ per cm³ that give the coefficient the carriers' own sign, and leave the Fermi level within 0.5 eV of the gap.", "Doping only moves the Fermi level in the static crystal's bands, which is crude at 10²¹ per cm³. Phonon drag and polarons are left out, and whether the crystal can be so doped or so heated isn't calculated.", "The remaining notes are on the crystal's structure and ground state.", "r²SCAN puts Cu's and Ag's filled d levels too high, so such a compound's gap is typically 1 to 2 eV too narrow, and can close."], "caution": "Some of these results are doubtful; see the notes after them.", "values": {"net_doping_per_cm3": [1e+18, 1e+19, 1e+20, 1e+21], "seebeck_coefficient_microvolt_per_K": {"300 K": [-422, -230, -78, null], "600 K": [-512, -316, -138, null], "900 K": [-566, -368, -182, null]}, "seebeck_coefficient_with_scattering_by_density_of_states_microvolt_per_K": {"300 K": [-374, -187, -52, null], "600 K": [-464, -270, -101, null], "900 K": [-517, -320, -139, null]}, "seebeck_coefficient_by_axis_microvolt_per_K": {"best conducting": {"300 K": [-423, -230, -78, null], "600 K": [-513, -316, -138, null], "900 K": [-566, -369, -182, null]}, "second": {"300 K": [-422, -230, -77, null], "600 K": [-512, -316, -138, null], "900 K": [-565, -368, -181, null]}, "third": {"300 K": [-423, -230, -78, null], "600 K": [-513, -316, -138, null], "900 K": [-566, -369, -182, null]}}, "conductivity_over_relaxation_time_1e18_per_ohm_m_s": {"300 K": [0.048, 0.48, 4.7, null], "600 K": [0.047, 0.47, 4.6, null], "900 K": [0.046, 0.46, 4.5, null]}, "conductivity_over_relaxation_time_by_axis_1e18_per_ohm_m_s": {"best conducting": {"300 K": [0.05, 0.5, 4.9, null], "600 K": [0.049, 0.49, 4.8, null], "900 K": [0.048, 0.48, 4.7, null]}, "second": {"300 K": [0.05, 0.5, 4.8, null], "600 K": [0.048, 0.48, 4.7, null], "900 K": [0.047, 0.47, 4.6, null]}, "third": {"300 K": [0.045, 0.45, 4.4, null], "600 K": [0.044, 0.44, 4.3, null], "900 K": [0.043, 0.43, 4.2, null]}}, "fermi_level_above_the_conduction_band_bottom_eV": {"300 K": [-0.06, 0.0, 0.13, null], "600 K": [-0.18, -0.05, 0.11, null], "900 K": [-0.32, -0.13, 0.08, null]}, "conductivity_mass_in_electron_masses": {"300 K": [0.58, 0.58, 0.6, null], "600 K": [0.6, 0.6, 0.61, null], "900 K": [0.61, 0.61, 0.62, null]}, "seebeck_mass_in_electron_masses": {"300 K": [0.58, 0.58, 0.58, null], "600 K": [0.58, 0.58, 0.58, null], "900 K": [0.58, 0.58, 0.59, null]}, "highest_power_factor_over_relaxation_time_1e10_W_per_m_K2_s": {"300 K": 3.1, "600 K": 8.8, "900 K": 16}, "doping_at_that_power_factor_per_cm3": {"300 K": 4e+19, "600 K": 1e+20, "900 K": 2e+20}, "seebeck_coefficient_at_that_power_factor_microvolt_per_K": {"300 K": -134, "600 K": -131, "900 K": -134}, "gap_of_these_bands_eV": 2.51}, "structure": {"cell": {"a": 7.933, "b": 7.545, "c": 5.74, "beta": 116.8}, "sites": [["Ag", "2a", 0, 0, 0], ["Ag", "4b", 0.0199, 0.2334, 0.4023], ["Ge", "2a", 0.5078, 0, 0.9138], ["F", "2a", -0.0115, 0, 0.6073], ["F", "2a", 0.3855, 0, 0.1173], ["F", "2a", 0.6434, 0, 0.7306], ["F", "4b", 0.1632, 0.3291, 0.1262], ["F", "4b", 0.359, 0.1709, 0.7092]], "relaxed_in": "r²SCAN", "starting_structure": "a calculated one from the Alexandria database"}, "ground_state": {"method": "r²SCAN", "program": "dft", "energy_above_hull_meV_per_atom": 26, "magnetic_order": "none"}, "notes_on_the_results": {"notes": ["The bands are r²SCAN's, corrected by a fit to HSE06's own levels at 40 k-points. Near the edges the fit misses a point that is left out of it by about 1 meV, on average.", "The bands have a gap of 2.51 eV, against a gap of 1.18 eV in r²SCAN with spin–orbit coupling.", "Within 0.3 eV of their bottom, the conduction bands have minima at Γ (one valley).", "A null Seebeck coefficient at one doping is where the Fermi level would lie over 0.5 eV beyond the gap, which wasn't calculated.", "The remaining notes are on the crystal's structure and ground state.", "The crystal's relaxation moved far from the starting structure."]}, "run_times": {"this_property": ["r²SCAN+SOC single point with band energies, 5 runs (11 atoms, 60 k-points): from 11 s (bands at 10 k-points) to 25 s (bands at 72 k-points) on 16 vCPUs (AMD EPYC), summing to 89 s.", "Gaussian-process model of a hybrid's correction to the bands, 3 runs: 1 to 2 s each on 4 vCPUs (AMD EPYC), summing to 5 s.", "HSE06+SOC single point with band energies, 2 runs (11 atoms, 3×3×3 k-mesh, light settings): 91 s (bands at 12 k-points) and 1.7 min (bands at 18 k-points) on 16 vCPUs (AMD EPYC).", "BoltzTraP2, band interpolation and Boltzmann transport (11 atoms, 16 bands, 218 irreducible k-points): 9 s on 4 vCPUs (AMD EPYC).", "BoltzTraP2, band interpolation and search for valleys (11 atoms, 16 bands, 218 irreducible k-points): 3 s on 4 vCPUs (AMD EPYC).", "Together these used 76 vCPU-minutes."]}}